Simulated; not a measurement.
{"formula": "PtSi3P2", "space_group": "P1", "property": "Seebeck coefficient against doping and temperature", "of": {"carriers": "holes"}, "method": {"name": "Boltzmann equation at a constant relaxation time, on r²SCAN's bands with spin–orbit coupling", "program": "The DFT code and BoltzTraP2 26.3.1", "known_error": "In our tests on 18 doped crystals with gaps under 1 eV in r²SCAN, it missed 76 measured coefficients by 24 μV/K in the median, and nine in ten by under 100. Our checks add no k-points between the lines that a note describes, so a value can occasionally be off by several times what they show, above all where many bands cross near an edge, as in a supercell."}, "notes": ["Each mass is that of one parabolic band with as many holes and the same conductivity or Seebeck coefficient. Those are of the holes alone, and count the undoped crystal's own among them.", "The values without an axis are for grains of all orientations side by side. In so low a symmetry the axes are the conductivity's principal ones, which are found anew at each doping and temperature.", "While one sign of carrier conducts, the coefficient depends on how the relaxation time changes with energy, and not on its length. The second set of values has scattering in proportion to the density of states, which in doped crystals missed measurements by more, nearly always falling short, and sometimes had the wrong sign.", "Doping only moves the Fermi level in the static crystal's bands, which is crude at 10²¹ per cm³. Phonon drag and polarons are left out, and whether the crystal can be so doped or so heated isn't calculated."], "caution": "Some of these results are doubtful; see the notes after them.", "structure": {"cell": {"a": 4.868, "b": 5.502, "c": 8.104, "alpha": 91.51, "beta": 93.48, "gamma": 108.03}, "sites": [["Pt", "1a", 0, 0, 0], ["Pt", "1a", 0.1471, 0.283, 0.442], ["Si", "1a", 0.2045, 0.7375, 0.8379], ["Si", "1a", 0.3245, 0.0389, 0.2457], ["Si", "1a", 0.5012, 0.3092, 0.6743], ["Si", "1a", 0.7083, 0.6155, 0.1107], ["Si", "1a", 0.8134, 0.2471, 0.1961], ["Si", "1a", 0.8156, 0.8932, 0.5152], ["P", "1a", 0.339, 0.403, 0.9203], ["P", "1a", 0.4431, 0.682, 0.3273], ["P", "1a", 0.6423, 0.9778, 0.7593], ["P", "1a", 0.9427, 0.5554, 0.6046]], "relaxed_in": "r²SCAN", "starting_structure": "a calculated one from the Materials Project"}, "values": {"net_doping_per_cm3": [1e+18, 1e+19, 1e+20, 1e+21], "seebeck_coefficient_microvolt_per_K": {"300 K": [441, 256, 123, 45], "600 K": [582, 390, 215, 88], "900 K": [153, 450, 278, 122]}, "seebeck_coefficient_with_scattering_by_density_of_states_microvolt_per_K": {"300 K": [343, 159, 39, 4], "600 K": [456, 272, 106, 20], "900 K": [-170, 305, 166, 44]}, "seebeck_coefficient_by_axis_microvolt_per_K": {"best conducting": {"300 K": [440, 254, 119, 44], "600 K": [576, 383, 208, 83], "900 K": [343, 451, 270, 116]}, "second": {"300 K": [440, 256, 137, 48], "600 K": [596, 412, 238, 96], "900 K": [-81, 452, 300, 132]}, "third": {"300 K": [447, 263, 122, 44], "600 K": [581, 388, 210, 90], "900 K": [148, 444, 276, 128]}}, "conductivity_over_relaxation_time_1e18_per_ohm_m_s": {"300 K": [0.071, 0.69, 6.0, 41], "600 K": [0.057, 0.57, 5.2, 38], "900 K": [0.11, 0.47, 4.4, 34]}, "conductivity_over_relaxation_time_by_axis_1e18_per_ohm_m_s": {"best conducting": {"300 K": [0.13, 1.3, 11, 70], "600 K": [0.11, 1.0, 9.5, 64], "900 K": [0.16, 0.83, 7.7, 57]}, "second": {"300 K": [0.044, 0.43, 3.9, 34], "600 K": [0.039, 0.38, 3.7, 32], "900 K": [0.13, 0.36, 3.4, 29]}, "third": {"300 K": [0.034, 0.33, 2.9, 18], "600 K": [0.028, 0.28, 2.5, 17], "900 K": [0.054, 0.23, 2.1, 16]}}, "undoped_seebeck_coefficient_microvolt_per_K": {"300 K": -241, "600 K": -153, "900 K": -134}, "undoped_seebeck_coefficient_with_scattering_by_density_of_states_microvolt_per_K": {"300 K": -586, "600 K": -430, "900 K": -321}, "undoped_seebeck_coefficient_by_axis_microvolt_per_K": {"best conducting": {"300 K": -311, "600 K": -415, "900 K": -313}, "second": {"300 K": -349, "600 K": 74, "900 K": 106}, "third": {"300 K": 465, "600 K": 152, "900 K": -153}}, "undoped_conductivity_over_relaxation_time_1e18_per_ohm_m_s": {"300 K": 2.4e-06, "600 K": 0.0059, "900 K": 0.11}, "undoped_conductivity_over_relaxation_time_by_axis_1e18_per_ohm_m_s": {"best conducting": {"300 K": 3.3e-06, "600 K": 0.0086, "900 K": 0.16}, "second": {"300 K": 3e-06, "600 K": 0.0073, "900 K": 0.13}, "third": {"300 K": 7.9e-07, "600 K": 0.002, "900 K": 0.052}}, "undoped_carriers_of_each_sign_per_cm3": {"300 K": 13000000000000.0, "600 K": 3.9e+16, "900 K": 8.7e+17}, "fermi_level_below_the_valence_band_top_eV": {"300 K": [-0.06, 0.01, 0.1, 0.28], "600 K": [-0.2, -0.08, 0.06, 0.27], "900 K": [-0.34, -0.19, -0.01, 0.24]}, "conductivity_mass_in_electron_masses": {"300 K": [0.4, 0.41, 0.47, 0.69], "600 K": [0.49, 0.5, 0.54, 0.75], "900 K": [0.61, 0.61, 0.64, 0.83]}, "seebeck_mass_in_electron_masses": {"300 K": [0.67, 0.71, 1.0, 1.5], "600 K": [1.0, 1.0, 1.2, 1.5], "900 K": [1.3, 1.3, 1.3, 1.5]}, "highest_power_factor_over_relaxation_time_1e10_W_per_m_K2_s": {"300 K": 11, "600 K": 32, "900 K": 53}, "doping_at_that_power_factor_per_cm3": {"300 K": 3e+20, "600 K": 5e+20, "900 K": 7e+20}, "seebeck_coefficient_at_that_power_factor_microvolt_per_K": {"300 K": 84, "600 K": 124, "900 K": 148}, "with_a_coefficient_of_at_least_100_microvolt_per_K": {"highest_power_factor_over_relaxation_time_1e10_W_per_m_K2_s": {"300 K": 10}, "doping_at_that_power_factor_per_cm3": {"300 K": 2e+20}, "seebeck_coefficient_at_that_power_factor_microvolt_per_K": {"300 K": 100}}, "gap_of_these_bands_eV": 0.68}, "ground_state": {"method": "r²SCAN", "program": "dft", "energy_above_hull_meV_per_atom": 0, "magnetic_order": "none"}, "notes_on_the_results": {"notes": ["The undoped crystal's own electrons and holes change the coefficient by 10 μV/K or more up to 10¹⁹ per cm³ at 900 K, and the second set's often at heavier doping and lower temperature too. Those values hang on the gap, and on giving electrons and holes the same relaxation time. r²SCAN usually makes a gap too narrow. HSE06 gives these bands a gap of 1.00 eV.", "The bands have a gap of 0.68 eV, against a gap of 0.71 eV without spin–orbit coupling.", "Within 0.3 eV of their top, the valence bands have maxima at a point near k = (0.38, −0.64, 0.23) (2 valleys, with one spin), at a point near k = (0.38, −0.63, 0.21) (2 valleys, with one spin, 0.04 eV lower) and at a point near k = (0.38, 0.13, 0.42) (2 valleys, with one spin, 0.14 eV lower). Here k is in the reciprocal axes of the conventional cell. Valleys with a barrier of under 15 meV between them count as one. Where the coupling parts the spins, a valley that is named for a point may lie beside it. Where two bands cross, the interpolation can make the crossing look like a valley.", "The sums count the calculated bands' states within 1.2 eV of the band edges, with BoltzTraP2's limit on the Fermi function's argument (fd._FD_XMAX) set to 60. For the second set, our script finds the mean squared velocity at each energy in bins of 0.005 meV, on up to eight randomly shifted k-meshes.", "BoltzTraP2 interpolated the bands from 2,532 k-points that symmetry leaves distinct, and misses further points near the edges by about 1 meV. The crystal's lattice planes lie up to 8.1 Å apart, so each k-point near a band edge was put on a line of 16 across the zone, at right angles to those planes. As a check, the sums were repeated with lines of half as many, and with a Fourier series that is smoother from one line to the next, each time with other random shifts. That changes the given tables of Seebeck coefficients and conductivities by 4% or less, with a coefficient's size taken as at least 86 μV/K and at most 500.", "The undoped values hang on the gap, and the coefficient above all on the assumption that electrons and holes have the same relaxation time. At 300 and 600 K they hold only for a perfect crystal, since a real one's defects can outnumber so few carriers.", "The highest power factor is sought among the dopings of 10¹⁷ to 10²¹ per cm³ that give the coefficient the carriers' own sign, and leave the Fermi level within 0.5 eV of the gap. At 300 K its coefficient is under 100 μV/K in size, so the carriers' own conduction of heat would leave a poor thermoelectric.", "The remaining notes are on the crystal's structure and ground state.", "At its size, the gap in r²SCAN is typically 20 to 40% too narrow, by our tests, and can be under half the real one."]}, "run_times": {"this_property": ["r²SCAN+SOC single point with band energies, 11 runs (12 atoms, 100 k-points): from 41 s (bands at 98 k-points) to 3.8 min (bands at 238 k-points) on 16 vCPUs, summing to 22 min.", "BoltzTraP2, band interpolation and Boltzmann transport, 3 runs (12 atoms, 12 bands): from 47 s (2,008 irreducible k-points) to 66 s (2,532 irreducible k-points) on 4 vCPUs (AMD EPYC), summing to 2.9 min.", "BoltzTraP2, band interpolation and search for valleys (12 atoms, 12 bands, 641 irreducible k-points): 9 s on 4 vCPUs (AMD EPYC).", "Together these used 6.0 vCPU-hours."]}}